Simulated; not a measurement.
{"formula": "W3MoS8", "space_group": "P-6m2", "property": "electric field gradients and quadrupole couplings", "method": {"name": "r²SCAN+rVV10", "program": "dft", "known_error": "In our tests on 74 crystals, 83 quadrupole couplings of various elements lay typically 10% from the measured ones, and within 25% four times in five, though small ones can be far off."}, "notes": ["The gradients are for atoms at rest. Vzz is the tensor's principal value of largest size. A coupling is the size of eQVzz/h, for the isotope's tabulated quadrupole moment Q (Stone, IAEA, INDC(NDS)-0833, 2021). A site's number counts its element's sites in the structure's order.", "Spin–orbit coupling is left out, which can move the gradients at and beside W. In our tests it moved some heavy elements' by next to nothing, and Bi's in Bi₂Se₃ by over half.", "We haven't compared a gradient at W1 and W2 with measurement, so the known error doesn't cover it."], "caution": "The crystal's structure or ground state is in some doubt; see the notes after the results.", "values": {"sites": {"W1": {"Vzz_1e21_V_per_m2": -17.7, "asymmetry": 0.0}, "W2": {"Vzz_1e21_V_per_m2": -17.7, "asymmetry": 0.0}, "Mo": {"Vzz_1e21_V_per_m2": -7.79, "asymmetry": 0.0, "isotope": "95Mo", "quadrupole_coupling_size_MHz": 4.15, "highest_NQR_line_MHz": 1.24}, "S1": {"Vzz_1e21_V_per_m2": -4.7, "asymmetry": 0.0, "Vzz_axis": "along c", "isotope": "33S", "quadrupole_coupling_size_MHz": 7.89, "highest_NQR_line_MHz": 3.95}, "S2": {"Vzz_1e21_V_per_m2": -4.68, "asymmetry": 0.0, "Vzz_axis": "along c", "isotope": "33S", "quadrupole_coupling_size_MHz": 7.85, "highest_NQR_line_MHz": 3.93}, "S3": {"Vzz_1e21_V_per_m2": -4.71, "asymmetry": 0.0, "Vzz_axis": "along c", "isotope": "33S", "quadrupole_coupling_size_MHz": 7.9, "highest_NQR_line_MHz": 3.95}, "S4": {"Vzz_1e21_V_per_m2": -5.51, "asymmetry": 0.0, "Vzz_axis": "along c", "isotope": "33S", "quadrupole_coupling_size_MHz": 9.25, "highest_NQR_line_MHz": 4.63}}}, "structure": {"cell": {"a": 3.171, "c": 24.954}, "sites": [["W", "1a", 0, 0, 0], ["W", "2h", "1/3", "2/3", 0.2503], ["Mo", "1b", 0, 0, 0.5], ["S", "2g", 0, 0, 0.1876], ["S", "2g", 0, 0, 0.3129], ["S", "2h", "1/3", "2/3", 0.0626], ["S", "2h", "1/3", "2/3", 0.4376]], "relaxed_in": "r²SCAN+rVV10", "starting_structure": "a calculated one from the Alexandria database"}, "ground_state": {"method": "r²SCAN+rVV10", "program": "dft", "energy_above_hull_meV_per_atom": 0, "magnetic_order": "none"}, "notes_on_the_results": {"notes": ["By Löwdin's projections, S1's p orbital along the axis of Vzz holds 1.55 electrons, and the two across it 1.40 each on average; S3's p orbital along the axis of Vzz holds 1.55 electrons, and the two across it 1.40 each on average; S4's p orbital along the axis of Vzz holds 1.55 electrons, and the two across it 1.38 each on average. These counts move charge from anions to cations, so they compare only between sites with like neighbours, and to about 0.03 electron. In our tests an imbalance of under 0.2 electron followed the gradient poorly.", "The remaining notes are on the crystal's structure and ground state.", "The crystal's relaxation began in space group P3m1 with 12 atoms in the primitive cell, and ended within 0.03 Å of the higher symmetry of space group P-6m2.", "At its size, the gap in r²SCAN+rVV10 is typically 20 to 40% too narrow, by our tests, and can be under half the real one."]}, "run_times": {"this_property": ["r²SCAN+rVV10 single point with electric field gradients (12 atoms, 288 k-points): 21 s on 4 vCPUs (AMD EPYC).", "r²SCAN+rVV10 single point (12 atoms, 288 k-points): 36 s on 4 vCPUs (Intel Xeon).", "Together these used 3.8 vCPU-minutes."]}}